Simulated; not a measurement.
{"formula": "YAuO3", "space_group": "Pbcm", "property": "band gap", "method": {"name": "HSE06, without phonons or spin–orbit coupling, but for the values that name the coupling", "program": "dft", "known_error": "In our one test on a compound with trivalent Cu, Ag or Au, the mixed-valent AgO, HSE06's gap was a few tenths of an eV narrower than the measured one, though it often overstates other metals' gaps between d levels."}, "notes": ["If this gap lies between the filled and the empty d levels of Au, excitations within that shell can absorb light far below it.", "HSE06's band edges were sought on its k-mesh, at points where the ground state's bands lie at or near their edges, and where its own levels pointed to a narrower gap. So a place that symmetry doesn't fix is usually taken from those bands, and is only rough.", "The change that spin–orbit coupling makes to the gap is from HSE06 made self-consistent with it.", "Coordinates of k are in the reciprocal axes of the conventional cell."], "values": {"band_gap_eV": 3.77, "gap_type": "direct", "valence_top_at": "near k = (0, 0, 0.37)", "conduction_bottom_at": "near k = (0, 0, 0.37)", "least_direct_gap_eV": 3.77, "band_gap_with_spin_orbit_eV": 3.74, "least_direct_gap_with_spin_orbit_eV": 3.74}, "structure": {"cell": {"a": 3.788, "b": 12.748, "c": 5.537}, "sites": [["Y", "4d", 0.2372, 0.0765, 0.25], ["Au", "4d", 0.4426, 0.8305, 0.25], ["O", "4c", 0.2939, 0.25, 0], ["O", "8e", 0.2443, 0.5758, 0.0003]], "relaxed_in": "r²SCAN", "starting_structure": "a calculated one from the Alexandria database"}, "ground_state": {"method": "r²SCAN", "program": "dft", "energy_above_hull_meV_per_atom": 0, "band_gap_eV": 2.5, "band_gap_with_spin_orbit_eV": 2.47, "magnetic_order": "none"}, "notes_on_the_results": {"notes": ["The conduction bands are as low at a point near k = (0.08, 0, 0.37), to within 0.01 eV.", "In hindsight, the test on AgO probably shows no error of HSE06's."]}, "run_times": {"this_property": ["HSE06 single point with band energies, 2 runs (20 atoms): 24 s (18 k-points, bands at 3 k-points) and 47 s (32 k-points, bands at 10 k-points) on 16 vCPUs (AMD EPYC).", "HSE06+SOC single point with band energies (20 atoms, 18 k-points, bands at 3 k-points): 1.9 min on 32 vCPUs (AMD EPYC).", "Together these used 78 vCPU-minutes."]}}